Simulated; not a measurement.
{"material": "Al(001) on SiC(110) (zinc blende structure)", "family": "metal films on covalent crystals", "design": {"metal": "Al(001)", "substrate": "SiC(110)"}, "interface": "Al(001) on SiC(110) (zinc blende structure)", "metal_structure": "fcc", "model": "A clean film on a clean face, at 0 K. It is strained to a common cell with at least six of its atoms to a layer, and never to a smaller one or a multiple of that, even where the two lattices match, so it usually meets the face at many different sites. The work of adhesion is the work to part them, or twice the metal's surface energy if that is less. The contact angle follows from it by the Young–Dupré equation.", "method": "r²SCAN+rVV10 with PAW at 450 eV, in the DFT code. The learned potential PET-MAD searched for the face's reconstruction and the film's placing, and DFT relaxed the lowest that it found, with the ceramic's lower half held and the film's outer layers rigid. There is no dipole correction. Each material's crystal and surface energy, and an insulator's band edges, were calculated once beforehand, and aren't among this design's timed runs.", "check_against_measurements": {"summary": "This method failed its check. The work of adhesion was compared with published wetting, mostly read at second hand. Nearly all is of liquid drops, whose works were divided by 0.78, the median ratio of the liquids' measured tensions to the calculated surface energies. On 27 pairs, changes were 0.65 J/m² off, where 0.45 was allowed and predicting none gives 0.61, and the values were 0.7 J/m² too high on average, perhaps because the measured faces were oxidised. Changes of metal on one crystal were 0.44 off, against 0.70, and changes of crystal 0.92, against 0.36. The angle was not scored, and the height and the barrier are unchecked. Only six of the listed crystals were compared, and no film of Sb, Bi or a compound.", "properties": {}}, "warnings": ["A barrier below about 1 eV may be no barrier at all, since r²SCAN's Fermi level stops near its own conduction edge, which lies up to 0.8 eV below HSE06's."], "work_of_adhesion_J_per_m2": 2.39, "work_to_part_J_per_m2": 2.6, "work_to_part_before_sides_relax_J_per_m2": 3.63, "work_to_part_by_PET_MAD_J_per_m2": 2.18, "given_back_as_sides_relax_J_per_m2": {"film": 0.33, "ceramic": 0.69}, "contact_angle_degrees": 0, "metal_surface_energy_J_per_m2": 1.2, "ceramic_surface_energy_mean_of_both_faces_J_per_m2": 3.4, "first_layer_above_highest_ceramic_atom_angstrom": 1.98, "first_layer_to_nearest_ceramic_atom": {"Al–C": {"least_angstrom": 2.01, "mean_angstrom": 2.48, "film_atoms": 10, "film_atoms_near_the_least": 6, "near_means_within_angstrom": 0.35}, "Al–Si": {"least_angstrom": 2.43, "mean_angstrom": 2.64, "film_atoms": 10, "film_atoms_near_the_least": 8, "near_means_within_angstrom": 0.35}}, "in_the_top_angstrom_of_a_cell_of_the_bare_face": "1 C and 1 Si", "area_angstrom2": 80.3, "film_principal_strains": [0.0348, -0.0244], "angle_as_laid_between_film_shortest_in_plane_bond_and_face_shortest_repeat_degrees": 27.9, "k_mesh": [4, 2, 1], "electron_barrier_with_HSE06_edges_eV": 0.56, "ceramic_HSE06_gap_on_its_mesh_eV": 2.22, "barrier_range_over_the_middle_atoms_eV": 0.27, "barrier_definition": "The bulk's HSE06 conduction edge, lined up on the electrostatic potential at the slab's middle atoms, less the slab's r²SCAN+rVV10 Fermi level. The range is the span of those atoms' line-ups. That span is between single sites of a thin, relaxed slab, and isn't the mean's error. In 173 test designs the innermost atoms alone moved the mean by at most about 0.25 eV.", "bulk_HSE06_and_r2SCAN_edges_seconds_on_16_CPUs": 9, "structure_relaxed_by_PET_MAD": {"cell_angstrom": [[6.154, 0.0, 0.0], [0.0, 13.055, 0.0], [0.0, 0.0, 26.788]], "elements": ["C", "C", "C", "C", "C", "C", "Si", "Si", "Si", "Si", "Si", "Si", "C", "C", "C", "C", "C", "C", "Si", "Si", "Si", "Si", "Si", "Si", "C", "C", "C", "C", "C", "C", "Si", "Si", "Si", "Si", "Si", "Si", "C", "C", "C", "C", "C", "C", "Si", "Si", "Si", "Si", "Si", "Si", "C", "C", "C", "C", "C", "C", "Si", "Si", "Si", "Si", "Si", "Si", "C", "C", "C", "C", "C", "C", "Si", "Si", "Si", "Si", "Si", "Si", "Al", "Al", "Al", "Al", "Al", "Al", "Al", "Al", "Al", "Al", "Al", "Al", "Al", "Al", "Al", "Al", "Al", "Al", "Al", "Al", "Al", "Al", "Al", "Al", "Al", "Al", "Al", "Al", "Al", "Al", "Al", "Al", "Al", "Al", "Al", "Al", "Al", "Al", "Al", "Al"], "positions_angstrom": [[1.545, 3.303, 5.5], [1.545, 7.654, 5.5], [1.545, 12.006, 5.5], [4.622, 3.303, 5.5], [4.622, 7.654, 5.5], [4.622, 12.006, 5.5], [0.007, 12.856, 5.724], [0.007, 4.153, 5.724], [0.007, 8.504, 5.724], [3.084, 12.856, 5.724], [3.084, 4.153, 5.724], [3.084, 8.504, 5.724], [0.004, 1.123, 7.006], [0.004, 5.474, 7.006], [0.004, 9.826, 7.006], [3.081, 1.123, 7.006], [3.081, 5.474, 7.006], [3.081, 9.826, 7.006], [1.542, 2.186, 6.974], [1.542, 6.537, 6.974], [1.542, 10.889, 6.974], [4.62, 2.186, 6.974], [4.62, 6.537, 6.974], [4.62, 10.889, 6.974], [1.538, 3.264, 8.569], [1.538, 7.615, 8.569], [1.538, 11.967, 8.569], [4.616, 3.264, 8.569], [4.616, 7.615, 8.569], [4.616, 11.967, 8.569], [0.0, 0.0, 8.569], [0.0, 4.352, 8.569], [0.0, 8.703, 8.569], [3.077, 0.0, 8.569], [3.077, 4.352, 8.569], [3.077, 8.703, 8.569], [-0.004, 1.087, 10.132], [0.005, 5.426, 10.114], [-0.002, 9.81, 10.071], [3.077, 1.086, 10.118], [3.079, 5.43, 10.118], [3.075, 9.807, 10.088], [1.543, 2.182, 10.122], [1.541, 6.508, 10.081], [1.532, 10.886, 10.099], [4.617, 2.184, 10.118], [4.617, 6.509, 10.087], [4.612, 10.882, 10.095], [1.567, 3.28, 11.694], [1.537, 7.639, 11.569], [1.508, 11.958, 11.666], [4.627, 3.3, 11.67], [4.621, 7.631, 11.586], [4.589, 11.947, 11.669], [-0.027, -0.013, 11.7], [0.033, 4.363, 11.699], [-0.007, 8.7, 11.576], [3.058, -0.025, 11.663], [3.1, 4.384, 11.72], [3.069, 8.696, 11.607], [-0.035, 1.106, 13.199], [0.099, 5.5, 13.196], [-0.066, 9.715, 13.118], [3.076, 1.041, 13.184], [3.163, 5.556, 13.215], [2.982, 9.718, 13.167], [1.537, 2.098, 13.162], [1.605, 6.598, 13.106], [1.459, 10.792, 13.148], [4.58, 2.156, 13.153], [4.731, 6.577, 13.134], [4.543, 10.75, 13.122], [7.177, 11.588, 15.484], [4.475, 10.728, 15.587], [8.579, 8.61, 14.81], [5.882, 14.007, 15.2], [9.375, 13.139, 14.967], [6.62, 18.118, 15.138], [4.471, 16.546, 15.319], [8.06, 15.808, 15.504], [5.775, 21.464, 14.688], [9.32, 19.019, 15.204], [8.807, 10.988, 17.43], [6.449, 9.518, 17.134], [3.838, 8.369, 17.14], [7.631, 13.632, 17.233], [5.175, 12.387, 17.398], [8.789, 17.499, 17.379], [6.26, 16.211, 17.338], [3.886, 14.827, 17.253], [7.518, 20.011, 17.113], [5.038, 18.832, 17.229], [6.956, 11.654, 19.294], [4.494, 10.348, 19.294], [8.186, 9.043, 19.294], [5.725, 14.265, 19.294], [9.417, 12.959, 19.294], [6.956, 18.181, 19.294], [4.494, 16.876, 19.294], [8.186, 15.57, 19.294], [5.725, 20.792, 19.294], [9.417, 19.487, 19.294], [8.802, 11.001, 21.288], [6.34, 9.696, 21.288], [3.878, 8.39, 21.288], [7.571, 13.612, 21.288], [5.109, 12.307, 21.288], [8.802, 17.528, 21.288], [6.34, 16.223, 21.288], [3.878, 14.918, 21.288], [7.571, 20.14, 21.288], [5.109, 18.834, 21.288]]}, "structure_relaxed_by_DFT": {"cell_angstrom": [[6.154, 0.0, 0.0], [0.0, 13.055, 0.0], [0.0, 0.0, 26.788]], "elements": ["C", "C", "C", "C", "C", "C", "Si", "Si", "Si", "Si", "Si", "Si", "C", "C", "C", "C", "C", "C", "Si", "Si", "Si", "Si", "Si", "Si", "C", "C", "C", "C", "C", "C", "Si", "Si", "Si", "Si", "Si", "Si", "C", "C", "C", "C", "C", "C", "Si", "Si", "Si", "Si", "Si", "Si", "C", "C", "C", "C", "C", "C", "Si", "Si", "Si", "Si", "Si", "Si", "C", "C", "C", "C", "C", "C", "Si", "Si", "Si", "Si", "Si", "Si", "Al", "Al", "Al", "Al", "Al", "Al", "Al", "Al", "Al", "Al", "Al", "Al", "Al", "Al", "Al", "Al", "Al", "Al", "Al", "Al", "Al", "Al", "Al", "Al", "Al", "Al", "Al", "Al", "Al", "Al", "Al", "Al", "Al", "Al", "Al", "Al", "Al", "Al", "Al", "Al"], "positions_angstrom": [[1.545, 3.303, 5.5], [1.545, 7.654, 5.5], [1.545, 12.006, 5.5], [4.622, 3.303, 5.5], [4.622, 7.654, 5.5], [4.622, 12.006, 5.5], [0.007, 12.856, 5.724], [0.007, 4.153, 5.724], [0.007, 8.504, 5.724], [3.084, 12.856, 5.724], [3.084, 4.153, 5.724], [3.084, 8.504, 5.724], [0.004, 1.123, 7.006], [0.004, 5.474, 7.006], [0.004, 9.826, 7.006], [3.081, 1.123, 7.006], [3.081, 5.474, 7.006], [3.081, 9.826, 7.006], [1.542, 2.186, 6.974], [1.542, 6.537, 6.974], [1.542, 10.889, 6.974], [4.62, 2.186, 6.974], [4.62, 6.537, 6.974], [4.62, 10.889, 6.974], [1.538, 3.264, 8.569], [1.538, 7.615, 8.569], [1.538, 11.967, 8.569], [4.616, 3.264, 8.569], [4.616, 7.615, 8.569], [4.616, 11.967, 8.569], [0.0, 0.0, 8.569], [0.0, 4.352, 8.569], [0.0, 8.703, 8.569], [3.077, 0.0, 8.569], [3.077, 4.352, 8.569], [3.077, 8.703, 8.569], [-0.003, 1.094, 10.126], [0.006, 5.433, 10.111], [-0.002, 9.816, 10.067], [3.077, 1.091, 10.114], [3.079, 5.438, 10.113], [3.075, 9.812, 10.083], [1.545, 2.189, 10.123], [1.54, 6.516, 10.082], [1.532, 10.892, 10.097], [4.617, 2.192, 10.118], [4.617, 6.517, 10.086], [4.612, 10.887, 10.093], [1.573, 3.285, 11.688], [1.536, 7.642, 11.566], [1.505, 11.96, 11.654], [4.632, 3.304, 11.665], [4.623, 7.639, 11.573], [4.587, 11.947, 11.658], [-0.029, -0.013, 11.686], [0.039, 4.367, 11.694], [-0.008, 8.704, 11.569], [3.056, -0.026, 11.654], [3.108, 4.39, 11.71], [3.066, 8.696, 11.596], [-0.03, 1.105, 13.177], [0.103, 5.513, 13.186], [-0.074, 9.716, 13.112], [3.081, 1.043, 13.165], [3.168, 5.573, 13.191], [2.976, 9.721, 13.144], [1.542, 2.111, 13.167], [1.61, 6.618, 13.117], [1.454, 10.798, 13.14], [4.584, 2.161, 13.151], [4.74, 6.602, 13.127], [4.536, 10.757, 13.117], [7.183, 11.574, 15.458], [4.438, 10.731, 15.547], [8.548, 8.633, 14.788], [5.923, 14.029, 15.169], [9.366, 13.168, 14.958], [6.602, 18.141, 15.128], [4.47, 16.526, 15.308], [8.061, 15.832, 15.485], [5.731, 21.47, 14.703], [9.334, 19.045, 15.174], [8.832, 11.001, 17.394], [6.432, 9.591, 17.129], [3.853, 8.353, 17.075], [7.643, 13.628, 17.201], [5.184, 12.385, 17.337], [8.768, 17.526, 17.332], [6.261, 16.193, 17.289], [3.886, 14.836, 17.235], [7.501, 20.081, 17.039], [5.041, 18.826, 17.208], [6.968, 11.652, 19.238], [4.507, 10.346, 19.238], [8.199, 9.041, 19.238], [5.738, 14.263, 19.238], [9.43, 12.957, 19.238], [6.968, 18.179, 19.238], [4.507, 16.874, 19.238], [8.199, 15.568, 19.238], [5.738, 20.79, 19.238], [9.43, 19.485, 19.238], [8.815, 10.999, 21.233], [6.353, 9.694, 21.233], [3.892, 8.388, 21.233], [7.584, 13.61, 21.233], [5.122, 12.304, 21.233], [8.815, 17.526, 21.233], [6.353, 16.221, 21.233], [3.892, 14.916, 21.233], [7.584, 20.137, 21.233], [5.122, 18.832, 21.233]]}, "work_of_adhesion_is_capped": "The calculated work to part is larger than the metal's own work of cohesion, so the work of adhesion is the latter. The work to part is the interface's, and a margin of under about 0.1 J/m² doesn't settle which would break first.", "run_times": ["search of a film's placings with PET-MAD (112 atoms): 98 s on 16 vCPUs (AMD EPYC).", "r²SCAN+rVV10 relaxation of a slab, 5 runs (40 to 112 atoms): 16 to 230 s each on 16 vCPUs (AMD EPYC, Intel Xeon).", "r²SCAN+rVV10 levels of a slab (112 atoms): 39 s on 16 vCPUs (Intel Xeon)."]}